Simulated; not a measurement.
{"formula": "Ca2HfZrO6", "space_group": "P2_1/c", "property": "Bader charges", "method": {"name": "r²SCAN, with Bader's analysis of the density", "program": "our DFT code", "known_error": "In our tests on over 100 crystals, our DFT code's and VASP's mean charges of an element differed by 0.01 e in the median, and by about 0.3 e at most, in perchlorates, where our DFT code's match a calculation with all the electrons."}, "notes": ["A Bader charge is not an oxidation state: in a salt it's usually smaller, and in an alloy it also counts how the atoms share the space.", "Our own script averages the atoms' charges, and gives any maximum of the density on a bond between two like atoms of a non-metal or metalloid to those atoms.", "The values leave out spin–orbit coupling.", "The remaining notes are on the crystal's structure and ground state.", "The gap in r²SCAN is typically 20 to 30% too narrow, by our tests."], "values": {"mean_charges_e": {"Ca": 1.6, "Hf": 2.69, "Zr": 2.65, "O": -1.42}, "mean_basin_volumes_Å3": {"Ca": 11.8, "Hf": 9.8, "Zr": 9.9, "O": 14.1}}, "structure": {"cell": {"a": 5.567, "b": 5.753, "c": 9.737, "beta": 124.85}, "sites": [["Ca", "4e", 0.2367, 0.051, 0.7501], ["Hf", "2a", 0, 0, 0], ["Zr", "2d", 0.5, 0, 0.5], ["O", "4e", 0.1407, 0.2016, 0.4436], ["O", "4e", 0.2449, 0.6998, 0.444], ["O", "4e", 0.3549, 0.0401, 0.2489]], "relaxed_in": "r²SCAN", "starting_structure": "a calculated one from the Alexandria database"}, "ground_state": {"method": "r²SCAN", "program": "our DFT code", "energy_above_hull_meV_per_atom": 0, "magnetic_order": "none"}, "run_times": {"this_property": ["Our DFT code, r²SCAN single point with Bader charges (20 atoms, 150 k-points): 14 s on 16 vCPUs (AMD EPYC)."]}}